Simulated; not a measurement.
{"defect": "Ge in place of Ga", "place": "0.6 Å into the amorphous InGa₃Zn₂O₈ from interface 2, amorphous InGa₃Zn₂O₈ over amorphous HfO₂", "stack": "amorphous HfO₂ on amorphous InGa₃Zn₂O₈", "series": ["an impurity on one Ga site of amorphous InGa₃Zn₂O₈ (at atom Ga31) in a stack of amorphous HfO₂ on amorphous InGa₃Zn₂O₈, by its element"], "model": "The clean cell has 260 atoms and is 11.0 × 11.0 Å in the plane. It repeats 14 Å of amorphous InGa₃Zn₂O₈ and 12 Å of amorphous HfO₂, with no vacuum. The periodic stack has 14 Å of amorphous InGa₃Zn₂O₈ and 12 Å of amorphous HfO₂, with two abrupt interfaces and no hydrogen. Both glasses were melted and quenched together, with walls to keep their cations from mixing, on the learned potential NEP89, and then annealed on the learned potential PET-MAD, while a restraint kept the layers from polarising along the normal. This one was chosen from 8 that r²SCAN relaxed, by their energies, gaps, built-in fields and odd coordinations. It was quenched as InGaZnO₄, and Ga then replaced half of the In, evenly in depth and on the sites with fewer neighbours. r²SCAN aged it by keeping whichever of 601 local disturbances lowered it, and relaxed its atoms and its period at a fixed area. The glass rearranged on that replacement, with atoms moving by up to 2.3 Å, so a site may have other neighbours than in the InGaZnO₄ stack. It is one model of many possible local structures.", "method": "Plane-wave PAW DFT in our DFT code, with waves that fade out about a cutoff of 510 eV and end at 561, the one k-point (¼, ¼, ¼) and 0.01 eV of Gaussian smearing. The meta-GGA r²SCAN and the screened hybrid HSE06 each relaxed all the atoms, at a fixed lattice. The learned potential PET-MAD, which knows no charge, relaxed 52 starts near this site and proposed 16 forms. Rough neutral single points, and then the relaxed states' orbitals, suggested which charges could be stable with the Fermi level between about -0.2 and 4.5 eV on HSE06's scale below. No charge past ±4 was tried, nor past ±2 in a cell that differs from the clean one only by an O atom or an added H. r²SCAN relaxed the likeliest forms, and some that were built by rule, with the charge +1 or 0. In each charge that it held, it also relaxed any new form among the lowest two that another learned potential found from those forms and 32 or more distortions. That search had two rounds, whose starts and forms are counted together, repeats included. The second had more and other distortions, and handed up to twice as many forms to r²SCAN. HSE06 relaxed the lowest of them and further starts, with the charge +1 or 0. Each charge's lowest state was then solved again, in every functional, with a free spin and a search for lower electronic states. A charge counts only if it stays at the defect. Its periodic images are removed by this study's own solution of Komsa and Pasquarello's model, with a Gaussian charge and a fitted dipole between layers of calculated permittivity, lined up at the far atoms. As a check, HSE06 relaxed each state again in a cell of twice the area, without that search. A layer's band edges are calculated apart, in the same functional on a k-mesh, and lined up by the potential at its inner atoms. They are the bulk material's, and lack a thin layer's confinement, though a monolayer's are those of the lone sheet. A crystal's have r²SCAN's shift from spin–orbit coupling, which nothing else has, and a glass's lie in the tails of its bands. No energy has vibrations or temperature.", "known_errors": "Against 10 measured levels of dangling bonds at Si and SiC under SiO₂, HSE06 was 0.58 eV off on average (28% of the gap). That failed our check, as it did no better between like cases than predicting no change. On Si its +1/0 levels were on average 0.31 eV too low (28%), and its 0/−1 levels 0.13 eV too high (12%). On SiC those of a C adatom over a second-layer C, which may not be the measured centre, were 2.01 eV too high (62%). Against 46 measured levels of main-group defects in bulk crystals, placed in the middle of such stacks' channels, HSE06 gave a value for 43, and was 0.13 eV off on average (7% of the gap). That missed our marks, but beat predicting no change between like cases. Against 24 measured levels of transition metals placed likewise, HSE06 was 0.18 eV off on average (13% of the gap). That passed our check. Against 9 measured levels in insulators, which are less surely assigned, HSE06 gave a value for 7, and was 0.54 eV off on average (8% of the insulator's calculated gap), mostly too low. That missed our marks, but beat predicting no change between like cases. Against 36 measured valence offsets at insulators, HSE06 was 0.73 eV off on average (36% of their size), mostly too low. That missed our marks, but beat predicting no change between like cases. HSE06's isotropic hyperfine couplings were a median of 22% from 9 measured ones. That missed our marks, but beat predicting no change between like cases. A 4×4 k-mesh moved r²SCAN's formation energies of seven defects by up to 0.03 eV (about 1%) in a stack on Si that is 12 Å wide, and a Si vacancy's by 0.18 eV (about 5%) in one of 11 Å. The search for forms had one round unless the method says two, and it can miss a lower one, above all in a glass. After one round, a harder search put some charge over 0.1 eV lower in r²SCAN in 18 of 70 random defects, by 0.55 eV on average (19% of those formation energies) and up to 1.3. After two, a third round did so in 8 of 50 others, by 0.47 eV on average (23% of those formation energies) and up to 1.0. A state with fewer than two unpaired electrons had our DFT code's light search for lower electronic states, and its standard one lowered none of 180 such states. In 139 defects, VASP's r²SCAN levels on the same structures differed by 0.02 eV on average (0.8% of the first layer's HSE06 gap).", "notes": ["In HSE06 these atoms have left their sites in the clean stack, by up to 1.6 Å: in charge +1, O203. The energies and levels of such a charge include that rearrangement.", "In HSE06's charge +1 the stack has rebonded well beyond the defect, and an atom over 5 Å away has moved by over 1 Å. Its energy and levels include that rearrangement.", "In HSE06's charge +1 the atoms that have moved or rebonded reach nearly or right across the cell, so that form may need its own periodic images. ", "None of the other charges that were tried gave HSE06 a deep level in that range. This cell can't show a shallow level.", "In HSE06 the valence band of amorphous HfO₂ reaches into the gap of amorphous InGa₃Zn₂O₈, to 0.08 eV, so a level or a Fermi level under that lies in that band."], "conventions": "Edges, levels and orbitals count from each functional's own valence edge of amorphous InGa₃Zn₂O₈, where that layer comes nearest to the defect. A formation energy has the Fermi level there, and exchanges atoms with Ge and α-Ga. A solid element has its r²SCAN structure, a dense k-mesh, and no spin unless it's Cr, Mn, Fe, Co or Ni. A hybrid's energy for a metal is a doubtful zero, as the program often warned there of an unstable state, and its search lowered Co and Ni by 0.1 to 0.3 eV an atom. Atoms keep their numbers in the clean stack. The near atoms' places count from the defect's centre, with z across the layers. Each is at its periodic image nearest that, so a bond may cross the cell's edge. An IAO charge is an atom's charge in our DFT code's intrinsic atomic orbitals.", "the_site_in_the_clean_stack_in_HSE06": {"atoms": [{"atom": "Ga31", "bonds_angstrom": ["O 1.819", "O 1.852", "O 1.877", "O 1.899"], "bond_angles_degrees": [87.9, 105.3, 109.9, 112.6, 117.7, 122.5], "iao_charge": 1.08}]}, "band_edges_eV": {"HSE06": {"amorphous InGa₃Zn₂O₈": {"valence": 0.0, "conduction": 2.86}, "amorphous HfO₂": {"valence": 0.08, "conduction": 5.64}}, "HISS": {"amorphous InGa₃Zn₂O₈": {"valence": 0.0, "conduction": 3.81}, "amorphous HfO₂": {"valence": 0.15, "conduction": 6.51}}, "TASK": {"amorphous InGa₃Zn₂O₈": {"valence": 0.0, "conduction": 2.71}, "amorphous HfO₂": {"valence": -0.07, "conduction": 5.24}}, "r²SCAN": {"amorphous InGa₃Zn₂O₈": {"valence": 0.0, "conduction": 1.71}, "amorphous HfO₂": {"valence": -0.06, "conduction": 4.39}}}, "lowest held charges as the Fermi level rises through the gap of amorphous InGa₃Zn₂O₈": {"HSE06": ["+1"], "HISS": ["+1"], "TASK": ["+1"], "r²SCAN": ["+1"]}, "charge_states": [{"charge": "+1", "formation_energy_eV": {"HSE06": -1.72, "HISS": -2.17, "r²SCAN": -0.77}, "in_HSE06": {"net_spin_moment_mu_B": 0, "atoms": [{"atom": "Ge261", "bonds_angstrom": {"O207": 1.711, "O75": 1.742, "O233": 1.749, "O62": 1.814}, "bond_angles_degrees": [100.6, 103.8, 107.5, 110.9, 111.7, 121.1], "iao_charge": 1.58}, {"atom": "Ga6", "bonds_angstrom": {"O203": 1.892, "O234": 1.893, "O118": 1.897, "O240": 1.951, "O75": 1.961}, "iao_charge": 1.07, "iao_charge_in_the_clean_stack": 1.07}, {"atom": "O93", "bonds_angstrom": {"Ga1": 1.939, "In24": 2.162, "In37": 2.207, "In32": 2.209}, "bond_angles_degrees": [93.7, 97.8, 99.3, 103.8, 118.6, 145.1], "iao_charge": -0.82, "iao_charge_in_the_clean_stack": -0.83}, {"atom": "Ga7", "bonds_angstrom": {"O74": 1.93, "O133": 1.946, "O181": 1.961, "O225": 1.965, "O107": 2.006}, "iao_charge": 1.09, "iao_charge_in_the_clean_stack": 1.06}, {"atom": "O224", "bonds_angstrom": {"Hf152": 2.028, "Hf157": 2.083, "Hf145": 2.121}, "bond_angles_degrees": [104.4, 107.0, 132.5], "iao_charge": -0.75, "iao_charge_in_the_clean_stack": -0.78}, {"atom": "In32", "bonds_angstrom": {"O230": 2.093, "O70": 2.149, "O231": 2.183, "O93": 2.209, "O203": 2.347}, "iao_charge": 1.21, "iao_charge_in_the_clean_stack": 1.19}, {"atom": "O75", "bonds_angstrom": {"Ge261": 1.742, "Ga27": 1.955, "Ga6": 1.961}, "bond_angles_degrees": [102.1, 123.6, 134.3], "iao_charge": -0.79, "iao_charge_in_the_clean_stack": -0.74}, {"atom": "In38", "bonds_angstrom": {"O133": 2.013, "O98": 2.095, "O228": 2.135, "O134": 2.188, "O62": 2.372, "O123": 2.436}, "iao_charge": 1.19, "iao_charge_in_the_clean_stack": 1.2}], "new_bonds_angstrom": {"Ga1–O93": 1.94, "Ga7–O181": 1.96, "Ga22–O68": 2.15, "Ga27–O70": 2.16, "In32–O203": 2.35, "Zn43–O245": 2.11, "Zn52–O124": 2.03, "O62–Ge261": 1.81, "O75–Ge261": 1.74, "O207–Ge261": 1.71, "O233–Ge261": 1.75}, "broken_bonds_angstrom": {"Ga6–O93": 3.69, "Ga7–O224": 2.87, "In32–O75": 3.01, "In38–O203": 4.11, "Zn43–O133": 3.42, "Zn43–O181": 2.76, "Zn50–O70": 3.43}, "largest_move_of_a_host_atom_angstrom": {"within 5 Å": 1.65, "beyond": 1.36}, "included_correction_for_periodic_images_eV": 0.06, "near_atoms_angstrom": {"Ge261": [0.0, 0.0, 0.0], "O207": [0.18, 0.88, -1.46], "O75": [-0.3, 1.05, 1.36], "O233": [-1.3, -1.16, 0.2], "O62": [1.5, -0.96, 0.37], "O238": [2.55, 1.57, 0.16], "Ga35": [2.66, 0.31, 1.55], "O111": [-1.49, -1.06, -2.53], "O61": [-1.25, 2.99, -0.24], "Ga6": [-0.28, 0.45, 3.22], "Hf149": [2.13, 1.56, -1.96], "O203": [-1.67, -0.75, 2.79], "Ga10": [-1.65, -2.35, 1.79], "Ga27": [-0.66, 2.97, 1.54], "O244": [2.4, -0.4, -2.51], "O192": [-3.36, -0.02, -1.09], "Hf152": [-2.64, -2.04, -1.18], "O234": [1.61, 0.5, 3.12], "In32": [-3.24, 0.41, 1.48], "O133": [-0.17, -3.44, 1.39], "In38": [1.72, -2.85, 1.79], "O70": [-2.74, 2.47, 1.83], "O134": [3.32, -1.42, 2.22], "O107": [-2.54, -3.46, 0.42], "O240": [-0.75, 2.32, 3.56], "Hf157": [-0.31, -2.58, -3.46], "O224": [-1.72, -3.51, -2.24], "O98": [2.66, -3.7, 0.12], "O231": [-3.97, -1.62, 1.81], "Ga7": [-1.03, -4.76, 0.25], "O123": [1.34, -2.27, 4.12], "O118": [-0.36, 0.04, 5.07], "O230": [-5.18, 0.67, 0.73], "O93": [-3.94, 0.69, 3.56], "O181": [-1.2, 4.95, 1.72], "In37": [-2.89, 2.59, 3.98], "O74": [0.39, -5.47, -0.85], "O225": [-2.25, 5.22, -0.91], "In24": [-4.0, -1.43, 3.97], "O228": [2.46, -4.51, 2.91], "Hf145": [-3.25, -4.92, -2.63], "Ga1": [5.19, 1.12, 3.86]}}, "higher_forms_without_the_electronic_search": {"HSE06": [{"eV_higher": 0.1, "net_spin_moment_mu_B": 0, "new_bonds_angstrom": {"O62–Ge261": 1.8, "O75–Ge261": 1.78, "O207–Ge261": 1.73, "O233–Ge261": 1.75}}], "r²SCAN": [{"eV_higher": 0.14, "net_spin_moment_mu_B": 0, "new_bonds_angstrom": {"O62–Ge261": 1.8, "O75–Ge261": 1.79, "O207–Ge261": 1.73, "O233–Ge261": 1.75}}, {"eV_higher": 1.24, "net_spin_moment_mu_B": 0, "new_bonds_angstrom": {"In32–O233": 2.14, "O61–Ge261": 1.81, "O75–Ge261": 1.74, "O207–Ge261": 1.69, "O233–Ge261": 1.77}, "broken_bonds_angstrom": {"Ga10–O233": 2.77, "Ga13–O107": 2.65, "Ga27–O61": 3.12, "In32–O75": 3.05, "In32–O192": 2.87, "Zn43–O181": 2.51, "Hf151–O207": 3.08}}]}}], "charges_tried_and_not_held": {"HSE06": {"0": "an electron lay in the stack's own empty states, wholly or in part"}, "r²SCAN": {"0": "an electron lay in the stack's own empty states, wholly or in part"}}, "agreement_of_the_functionals": {"formation_energies_of_one_sign": "1 of 1"}, "run_times": ["r²SCAN relaxation in our DFT code (260 atoms): 227 s on 16 vCPUs (AMD EPYC).", "search of the defect's forms with the learned potential PET-MAD, 2 runs (260 atoms): 243 to 300 s each on 16 vCPUs (AMD EPYC, Intel Xeon).", "r²SCAN single point with a search for lower states in our DFT code (260 atoms): 201 s on 32 vCPUs (AMD EPYC).", "r²SCAN rough single points on the proposed forms in our DFT code, 4 runs (260 atoms): 226 to 300 s each on 16 vCPUs (AMD EPYC 9755, Intel Xeon 6975P-C).", "r²SCAN relaxation in our DFT code, 12 runs (260 atoms): 15 to 26 s each on one H100.", "relaxations with a learned potential, and not DFT, 2 runs (260 atoms): 8 to 9 s each on one shared H100.", "r²SCAN single point with a search for lower states in our DFT code, 2 runs (260 atoms): 20 to 21 s each on one H100.", "HSE06 relaxation in our DFT code (260 atoms): 405 s on 32 vCPUs (AMD EPYC).", "HSE06 single point with a search for lower states in our DFT code (260 atoms): 1,134 s on 32 vCPUs (AMD EPYC).", "HSE06 relaxation in our DFT code, 4 runs (260 to 520 atoms): 27 to 82 s each on one H100.", "HSE06 single point with a search for lower states in our DFT code (260 atoms): 63 s on one H100.", "HISS single point with a search for lower states in our DFT code (260 atoms): 88 s on one H100.", "HISS single point with a search for lower states in our DFT code (260 atoms): 1,857 s on 32 vCPUs (Intel Xeon).", "TASK single point with a search for lower states in our DFT code (260 atoms): 23 s on one H100.", "TASK single point with a search for lower states in our DFT code (260 atoms): 219 s on 32 vCPUs (AMD EPYC).", "HSE06 relaxation in our DFT code (520 atoms): 54 s on one H200."]}